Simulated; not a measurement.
{"formula": "LiNb3Rh4Bi4", "space_group": "I-42m", "property": "Bader charges", "method": {"name": "r²SCAN, with Bader's analysis of the density", "program": "our DFT code", "known_error": "In our tests on over 100 crystals, our DFT code's and VASP's mean charges of an element differed by 0.01 e in the median, and by about 0.3 e at most, in perchlorates, where our DFT code's match a calculation with all the electrons."}, "notes": ["Sites are numbered by element in the order of the structure's list, and are given only where an element's atoms differ by 0.05 e or more.", "A Bader charge is not an oxidation state: in a salt it's usually smaller, and in an alloy it also counts how the atoms share the space.", "Our own script averages the atoms' charges, and gives any maximum of the density on a bond between two like atoms of a non-metal or metalloid to those atoms.", "The values leave out spin–orbit coupling."], "caution": "The crystal's structure or ground state is in some doubt; see the notes after the results.", "structure": {"cell": {"a": 6.294, "c": 12.488}, "sites": [["Li", "2a", 0, 0, 0], ["Nb", "2b", 0, 0, 0.5], ["Nb", "4d", 0, 0.5, 0.25], ["Rh", "8i", 0.2309, 0.2309, 0.3688], ["Bi", "4c", 0, 0.5, 0], ["Bi", "4e", 0, 0, 0.2331]], "relaxed_in": "r²SCAN", "starting_structure": "a calculated one from the Open Quantum Materials Database"}, "values": {"mean_charges_e": {"Li": 0.87, "Nb": 1.28, "Rh": -1.08, "Bi": -0.1}, "charges_of_unlike_sites_e": {"Bi1": -0.18, "Bi2": -0.01}, "mean_basin_volumes_Å3": {"Li": 3.8, "Nb": 16.1, "Rh": 21.7, "Bi": 27.1}}, "ground_state": {"method": "r²SCAN", "program": "our DFT code", "energy_above_hull_meV_per_atom": 0, "magnetic_order": "none"}, "notes_on_the_results": {"notes": ["The remaining notes are on the crystal's structure and ground state.", "Spin–orbit coupling narrows the gap in r²SCAN little, if at all. In our tests on such compounds of Pb, Bi or Po, that gap was typically 20 to 30% narrower than HSE06's, which may itself be too wide."]}, "run_times": {"this_property": ["Our DFT code, r²SCAN single point with Bader charges (12 atoms, 147 k-points): 72 s on 4 vCPUs (Intel Xeon)."]}}